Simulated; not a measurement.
{"formula": "Rb3NaBe2H8", "space_group": "P-3m1", "property": "spin–orbit splittings at the band edges", "method": {"name": "r²SCAN with spin–orbit coupling", "program": "dft", "known_error": "In our tests on 11 semiconductors with no atom heavier than tellurium, r²SCAN's split-off energies were typically 5% under the measured ones (in Carrier and Wei, arXiv:cond-mat/0403409), while its gaps are usually too narrow, and its spin splittings have had only one test against measurement (Sakano et al., arXiv:1205.3005)."}, "notes": ["The bands, and so the gap, were made self-consistent with spin–orbit coupling, with no atom moved.", "The crystal has an inversion, which with time reversal keeps every level twofold, so no band's spins are split.", "The remaining notes are on the crystal's structure and ground state.", "The gap in r²SCAN is typically 20 to 30% too narrow, by our tests."], "values": {"r²SCAN_gap_without_the_coupling_eV": 4.87, "r²SCAN_gap_with_the_coupling_eV": 4.87, "valence_top_at": "Γ", "conduction_bottom_at": "K", "valence_spin_splitting_meV": 0, "valence_spin_splitting_coefficient_α_eV_Å": 0, "conduction_spin_splitting_meV": 0, "conduction_spin_splitting_coefficient_α_eV_Å": 0}, "structure": {"cell": {"a": 5.675, "c": 7.598}, "sites": [["Rb", "1a", 0, 0, 0], ["Rb", "2d", "1/3", "2/3", 0.3023], ["Na", "1b", 0, 0, 0.5], ["Be", "2d", "1/3", "2/3", 0.7412], ["H", "2d", "1/3", "2/3", 0.9304], ["H", "6i", 0.1934, 0.8066, 0.6734]], "relaxed_in": "r²SCAN", "starting_structure": "a calculated one, made by putting other elements into a structure from the Materials Project or the Crystallography Open Database and relaxing it with the learned potential PET-OMat"}, "ground_state": {"method": "r²SCAN", "program": "dft", "energy_above_hull_meV_per_atom": 11, "magnetic_order": "none"}, "notes_on_the_results": {"notes": ["Without the coupling, neither edge is a threefold level that lies clear of the other bands, so no split-off energy is given."]}, "run_times": {"this_property": ["r²SCAN+SOC single point with band energies (14 atoms, 48 k-points, with a search for the band edges over many further k-points): 6 s on 16 vCPUs (AMD EPYC)."]}}